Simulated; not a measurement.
{"material": "amorphous Sn₅₅In₄₅ oxide", "family": "amorphous oxide semiconductors", "design": {"base": "Sn", "second": "In", "second_percent": 45, "third": null, "third_percent": 0, "fourth": null, "fourth_percent": 0}, "nominal_atomic_percent": {"In": 16.22, "O": 63.96, "Sn": 19.82}, "method": "One cell of this glass, which learned potentials quenched from the melt and DFT then relaxed. One cell's values scatter about the glass's. Springs kept the hot anions from pairing. So fast a quench leaves more disorder than a real glass has, and the composition may really crystallise or unmix. VASP then calculated the cells in r²SCAN+rVV10 at one k-point, without spin. A cell counts as relaxed if no force is over 0.15 eV/Å. A learned potential proposes how the ions follow a strain or a field, and directions in which it slides are pinned. That can leave one cell's modulus a fifth too high. The moduli are Voigt's averages, an upper bound. Neighbours are counted within 1.32 times the cation's usual distance to its three nearest anions, and their means are over the cations. The mean bond length averages each kind of bond's median. The formation energy is from the elements' crystals and molecules, whose runs had their own cutoff and k-meshes, with no correction. The electrons' responses are plain r²SCAN's. The spectrum is of independent electrons on a finer mesh, with the empty bands raised by HSE06's shift. Tauc's line is fitted where α is 30,000 to 200,000 per cm, and no gap is given where it ends well below the cells' lowest transitions. The index is at 633 nm, from ε∞ in a finite field, with that spectrum's dispersion.", "check_against_measurements": {"summary": "Against measurements on dense films and bulk glasses of oxides and oxynitrides, this method's mean error, and its root-mean-square error in a change, were: density 1% low and 5% (45 cases); Young's modulus 18% low and 21% (29 cases); index 1% high and 3% (34 cases); dielectric constant κ 3% low and 37% (76 cases); Tauc gap 13% low and 23% (31 cases, and 1 with no value). Over amorphous materials of all sorts, they were 1% high and 2% for 50 bond lengths, and 1% high and 13% for 53 coordination numbers. No formation energy or thermal conductivity was compared.", "properties": {"density": {"bar": "met", "least_change_taken_as_resolved": "12%"}, "Young's modulus": {"bar": "missed, with an error in a change of 21% (23% among films), against a bar of 11% and 64% for predicting no change", "least_change_taken_as_resolved": "26%"}, "refractive index": {"bar": "missed, with an error in a change of 4.1% among films, against a bar of 3.5% and 19% for predicting no change", "least_change_taken_as_resolved": "7%"}, "dielectric constant κ": {"bar": "missed, with an error in a change of 37% (45% among films), against a bar of 15% and 90% for predicting no change", "least_change_taken_as_resolved": "57%"}, "mean bond length": {"bar": "missed, with an error in a change of 2.7% among films, against a bar of 2% and 22% for predicting no change", "least_change_taken_as_resolved": "4%"}, "mean coordination number": {"bar": "missed, with an error in a change of 13% (15% among films), against a bar of 10% and 69% for predicting no change", "least_change_taken_as_resolved": "17%"}}}, "atoms_in_the_cell": {"In": 16, "O": 62, "Sn": 19}, "density_g_per_cm3": 6.62, "youngs_modulus_gpa": 119.683, "mean_coordination": 5.886, "mean_bond_length_angstrom": 2.118, "formation_energy_ev_per_atom": -1.768, "bulk_modulus_gpa": 98.951, "shear_modulus_gpa": 46.088, "failures": [], "structure_from_the_learned_potential": {"cubic_cell_side_angstrom": 10.856, "positions_angstrom": {"In": [[3.712, 3.139, 9.979], [5.556, 10.855, 1.05], [2.764, 8.606, 1.362], [0.268, 6.28, 3.492], [3.055, 4.349, 5.58], [3.08, 6.612, 8.796], [9.149, 5.744, 0.65], [9.541, 3.417, 3.269], [8.673, 8.571, 2.09], [7.018, 0.657, 8.517], [9.103, 4.604, 8.622], [8.906, 0.742, 0.452], [0.528, 8.016, 9.575], [3.464, 10.235, 8.113], [0.425, 0.378, 2.738], [3.371, 5.803, 1.799]], "O": [[1.118, 6.282, 8.343], [4.711, 5.554, 9.558], [9.513, 7.163, 9.762], [4.877, 3.282, 6.279], [0.223, 4.428, 2.173], [6.903, 10.356, 10.345], [5.584, 3.136, 9.111], [5.982, 0.554, 4.777], [10.031, 2.962, 7.653], [9.399, 9.604, 0.226], [1.943, 2.914, 6.756], [3.336, 0.308, 6.177], [9.956, 7.049, 1.969], [5.428, 3.063, 3.353], [4.774, 7.385, 1.251], [10.771, 2.004, 4.56], [2.723, 2.812, 4.138], [3.847, 8.913, 3.149], [9.528, 5.958, 7.069], [7.044, 4.353, 4.827], [0.247, 1.403, 10.142], [7.5, 5.072, 10.165], [4.288, 0.563, 2.712], [4.597, 5.845, 3.58], [1.52, 5.738, 5.195], [6.756, 9.362, 2.784], [8.836, 10.676, 5.456], [2.836, 1.283, 9.09], [8.529, 9.901, 8.175], [8.21, 2.079, 4.354], [9.398, 10.317, 2.918], [4.996, 2.161, 0.623], [7.53, 1.831, 6.866], [5.606, 4.864, 1.108], [1.989, 1.679, 1.36], [7.542, 7.504, 0.638], [1.718, 3.61, 9.712], [7.929, 2.059, 10.006], [5.218, 8.809, 5.215], [10.382, 7.811, 5.05], [2.986, 3.93, 1.17], [3.772, 10.161, 0.165], [0.358, 0.76, 6.922], [10.072, 4.235, 10.438], [1.956, 7.02, 2.539], [7.168, 6.696, 3.536], [6.53, 7.688, 9.022], [9.494, 5.186, 4.431], [3.564, 5.14, 7.393], [7.751, 7.974, 6.213], [2.254, 7.241, 10.644], [0.118, 8.537, 7.475], [7.464, 4.552, 7.369], [3.853, 8.204, 7.723], [1.119, 9.913, 1.254], [5.893, 6.324, 6.456], [1.704, 9.734, 9.238], [1.908, 10.835, 4.094], [5.567, 10.229, 7.743], [7.957, 4.093, 1.858], [10.162, 1.926, 1.719], [7.28, 1.017, 1.843]], "Sn": [[1.729, 1.435, 5.442], [0.941, 2.221, 8.362], [5.812, 8.256, 7.102], [6.005, 6.526, 10.696], [0.656, 3.207, 0.618], [9.454, 1.662, 6.152], [4.091, 10.412, 4.467], [7.666, 0.184, 3.674], [9.396, 9.078, 6.444], [5.503, 4.674, 7.68], [1.937, 0.23, 10.69], [6.713, 3.326, 0.133], [0.434, 6.717, 6.547], [5.462, 7.782, 3.444], [6.361, 4.841, 3.024], [8.126, 8.711, 9.79], [6.336, 2.493, 5.253], [3.731, 2.437, 2.397], [7.961, 5.907, 5.745]]}}, "structure_relaxed_by_dft": {"cubic_cell_side_angstrom": 10.845, "positions_angstrom": {"In": [[3.717, 3.145, 9.955], [5.555, 10.839, 1.054], [2.757, 8.604, 1.362], [0.278, 6.281, 3.496], [3.065, 4.354, 5.569], [3.071, 6.587, 8.79], [9.138, 5.724, 0.666], [9.54, 3.417, 3.271], [8.654, 8.547, 2.103], [6.99, 0.665, 8.516], [9.121, 4.664, 8.612], [8.932, 0.739, 0.445], [0.514, 8.01, 9.58], [3.464, 10.223, 8.106], [0.43, 0.372, 2.733], [3.358, 5.803, 1.77]], "O": [[1.099, 6.271, 8.342], [4.705, 5.524, 9.561], [9.488, 7.131, 9.74], [4.876, 3.27, 6.273], [0.234, 4.435, 2.172], [6.88, 10.324, 10.331], [5.599, 3.111, 9.094], [5.976, 0.549, 4.764], [10.019, 2.993, 7.641], [9.393, 9.574, 0.224], [1.942, 2.922, 6.745], [3.33, 0.311, 6.174], [9.948, 7.036, 1.973], [5.42, 3.06, 3.346], [4.782, 7.385, 1.25], [10.758, 2.011, 4.569], [2.724, 2.8, 4.134], [3.832, 8.913, 3.143], [9.53, 5.982, 7.037], [7.038, 4.349, 4.82], [0.238, 1.398, 10.124], [7.494, 5.058, 10.156], [4.284, 0.563, 2.709], [4.581, 5.832, 3.576], [1.535, 5.75, 5.196], [6.739, 9.354, 2.785], [8.84, 10.674, 5.448], [2.835, 1.289, 9.077], [8.508, 9.89, 8.167], [8.201, 2.081, 4.343], [9.395, 10.296, 2.915], [4.999, 2.151, 0.615], [7.52, 1.827, 6.864], [5.598, 4.854, 1.108], [1.992, 1.672, 1.352], [7.535, 7.488, 0.643], [1.716, 3.618, 9.701], [7.932, 2.041, 9.997], [5.195, 8.793, 5.214], [10.374, 7.831, 5.033], [2.976, 3.924, 1.162], [3.764, 10.151, 0.168], [0.348, 0.761, 6.928], [10.065, 4.225, 10.434], [1.965, 7.023, 2.558], [7.156, 6.696, 3.526], [6.51, 7.67, 9.009], [9.482, 5.188, 4.421], [3.555, 5.1, 7.411], [7.732, 7.97, 6.199], [2.254, 7.217, 10.645], [0.115, 8.546, 7.477], [7.476, 4.561, 7.363], [3.837, 8.186, 7.719], [1.102, 9.9, 1.237], [5.868, 6.307, 6.442], [1.701, 9.718, 9.222], [1.902, 10.811, 4.095], [5.558, 10.215, 7.728], [7.952, 4.084, 1.855], [10.161, 1.93, 1.728], [7.291, 1.015, 1.832]], "Sn": [[1.725, 1.434, 5.439], [0.935, 2.236, 8.352], [5.793, 8.238, 7.092], [6.001, 6.51, 10.685], [0.668, 3.21, 0.625], [9.439, 1.672, 6.154], [4.086, 10.405, 4.463], [7.666, 0.186, 3.663], [9.38, 9.072, 6.443], [5.511, 4.659, 7.67], [1.933, 0.23, 10.668], [6.723, 3.309, 0.137], [0.45, 6.738, 6.538], [5.439, 7.77, 3.444], [6.351, 4.839, 3.021], [8.107, 8.695, 9.781], [6.332, 2.488, 5.241], [3.729, 2.433, 2.387], [7.951, 5.907, 5.733]]}}, "run_times": ["melt and quench on the learned potential PET-MAD-S 1.6, 5 runs (97 to 100 atoms): 2,362 to 6,273 s each on 16 vCPUs (AMD EPYC, Intel Xeon).", "r²SCAN+rVV10 relaxation in VASP, 6 runs (97 to 100 atoms): 687 to 2,080 s each on 16 vCPUs (AMD EPYC, Intel Xeon).", "r²SCAN response to a field in VASP, 4 runs (97 to 100 atoms): 1,375 to 3,747 s each on 16 vCPUs (AMD EPYC, Intel Xeon).", "r²SCAN+rVV10 force constants in VASP, 4 runs (97 to 100 atoms): 758 to 1,248 s each on 16 vCPUs (AMD EPYC, Intel Xeon).", "r²SCAN+rVV10 elastic constants in VASP, 6 runs (97 to 100 atoms): 1,371 to 2,165 s each on 16 vCPUs (AMD EPYC, Intel Xeon).", "HSE06 levels in VASP, 4 runs (97 to 100 atoms): 265 to 383 s each on 16 vCPUs (AMD EPYC, Intel Xeon).", "r²SCAN optical spectrum in VASP, 4 runs (97 to 100 atoms): 1,161 to 2,067 s each on 16 vCPUs (AMD EPYC, Intel Xeon).", "melt and quench on the learned potential PET-MAD-S 1.6 (with VASP's single points, to correct its pressure) (100 atoms): 3,169 s on 16 vCPUs (Intel Xeon)."]}